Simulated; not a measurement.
{"formula": "Y3Fe5O12", "space_group": "Ia-3d", "property": "relaxed structure and ground state", "method": {"name": "PBEsol", "program": "dft", "in_general": "The crystal is relaxed with density functional theory in a plane-wave PAW code, using PBEsol, a GGA functional, with spin. DFT starts from a learned potential's guess (PET-MAD or PET-OMat) where that lies near the starting structure, and from the starting structure too where the guess goes far. A few collinear magnetic orders are tried wherever a moment survives, and the relaxation keeps the starting symmetry unless such an order lowers it. All this is at 0 K, for perfectly ordered crystals, without zero-point energy, spin–orbit coupling, a Hubbard U or long-range dispersion forces."}, "structure": {"cell": {"a": 12.242}, "sites": [["Y", "24c", 0.125, 0, 0.25], ["Fe", "16a", 0, 0, 0], ["Fe", "24d", 0.375, 0, 0.25], ["O", "96h", 0.0275, 0.0569, 0.65]], "relaxed_in": "PBEsol", "starting_structure": "a measured one from the Crystallography Open Database", "before_relaxation": {"space_group": "Ia-3d", "cell": {"a": 12.375}, "sites": [["Y", "24c", 0.125, 0, 0.25], ["Fe", "16a", 0, 0, 0], ["Fe", "24d", 0.375, 0, 0.25], ["O", "96h", 0.0269, 0.057, 0.6501]]}}, "values": {"volume_Å3_per_atom": 11.47, "density_g_per_cm3": 5.34, "formation_energy_eV_per_atom": -2.211, "band_gap_eV": 0.45, "least_direct_gap_eV": 0.53, "magnetic_order": "ferrimagnetic", "net_spin_moment_μB_per_formula_unit": 5.0, "largest_atomic_spin_moment_μB": 3.43}, "measured": ["Measured at an unlisted temperature: a = 12.375 Å (Nakatsuka et al., Acta Crystallographica B, 1995; COD 2101364). The relaxed volume is 3.2% smaller. In the measured cell, the relaxed fractional coordinates put every atom within 0.01 Å of its measured place."], "notes_on_the_results": {"notes": ["Relaxed Y₃Fe₅O₁₂: space group Ia-3d, 80 atoms in the primitive cell, 11.47 Å³ per atom, 5.34 g/cm³", "Neighbours: Y has 8 O (4 at 2.34 and 4 at 2.41 Å). Fe1 has 6 O at 1.99 Å [FeO₆ octahedron, angles 84 to 96°]. Fe2 has 4 O at 1.85 Å [FeO₄ tetrahedron, angles 99 to 115°]. O has 2 Fe at 1.85 and 1.99 Å (126° apart) and 2 Y at 2.34 and 2.41 Å. The shortest Y–Fe distance is 3.06 Å, Fe–Fe 3.42 Å and Y–Y 3.75 Å.", "Formation energy: −2.211 eV per atom, from hcp Y (space group P6_3/mmc), hcp Fe (space group P6_3/mmc, antiferromagnetic in PBEsol, unlike the real metal; PBEsol puts this form 37 meV per atom lower than bcc Fe) and O₂ molecules.", "Magnetism: ferrimagnetic, with a net moment of 5.00 μB per formula unit (μ₀M = 0.254 T). Spins are opposed in all of the Fe1–Fe2 pairs at 3.42 Å and in none of the Fe2–Fe2 pairs at 3.75 Å. The moments within atomic spheres, whose radii are about 0.4 of each atom's shortest bond and so grow with it, are Fe1 −3.43, Fe2 3.23, O 0.09 μB.", "This is the lowest state found from 85 collinear starts. On one structure close to the final one, rougher runs with fewer k-points give the states these energies in meV per Fe, by the share of pairs that are opposed: this order (all of Fe1–Fe2 at 3.42 Å and none of Fe2–Fe2 at 3.75 Å), −322; 5/6 of Fe1–Fe2 at 3.42 Å and 1/4 of Fe2–Fe2 at 3.75 Å, −263; half of Fe1–Fe2 at 3.42 Å and none of Fe2–Fe2 at 3.75 Å, −157; parallel (1.5 to 3.2 μB on Fe), 0. With each relaxed and with the full k-points, this state lies 228 meV per Fe below parallel spins. The list leaves out further states, from −121 up. In the list, the states at −157 and 0 are metals.", "Band gap (PBEsol): 0.45 eV, from the top of the valence bands at Γ in the majority spin to the bottom of the conduction bands at Γ in the other. The least direct gap within one spin is 0.53 eV, at Γ."]}, "run_times": {"this_calculation": ["The learned potential PET-OMat, first guess at the structure, which DFT may not use (80 atoms): 10 s on 4 vCPUs (Intel Xeon).", "PBEsol single point, 83 runs (spin-polarised): from 16 s to 23 min (both of those: 80 atoms, 3×3×3 k-mesh, light settings) on 16 vCPUs, summing to 5.1 h.", "PBEsol single point (80 atoms, 3×3×3 k-mesh, light settings): 22 s on 4 vCPUs (AMD EPYC).", "PBEsol single point, 8 runs (spin-polarised, light settings): from 2.5 min (80 atoms, 3×3×3 k-mesh) to 2.6 h (160 atoms, 16 k-points) on 32 vCPUs, summing to 3.9 h.", "PBEsol relaxation, 11 runs (80 atoms, spin-polarised): from 3.0 min (5×5×5 k-mesh, 2 steps) to 24 min (4×4×4 k-mesh, 7 steps) on 16 vCPUs, summing to 1.8 h.", "PBEsol relaxation (80 atoms, 3×3×3 k-mesh, spin-polarised, 9 steps): 60 min on 32 vCPUs (Intel Xeon).", "PBEsol single point, with its SCF unconverged, 4 runs (spin-polarised, light settings): from 3.2 min (80 atoms, 3×3×3 k-mesh) to 26 min (160 atoms, 16 k-points) on 16 vCPUs, summing to 49 min.", "PBEsol relaxation, with its SCF unconverged (80 atoms, 3×3×3 k-mesh, spin-polarised, 1 step): 8.4 min on 16 vCPUs (AMD EPYC).", "PBEsol single point with band energies, 3 runs (80 atoms, 4×4×4 k-mesh, spin-polarised): from 68 s (bands at 2 k-points) to 3.8 min (bands at 22 k-points) on 16 vCPUs, summing to 7.6 min.", "Together these used 286 vCPU-hours."]}}